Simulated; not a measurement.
{"formula": "Sc2ZrFeCu2Al3", "space_group": "Amm2", "property": "relaxed structure and formation energy", "method": {"name": "r²SCAN", "program": "dft", "known_error": "On magnetic metals in our tests, it missed measured formation enthalpies by 0.08 eV per atom and volumes by 2% on average. Its competing phases and elements may have used any of our builds. Put on one zero, their energies agreed within 0.13 meV per atom in nine of ten, but about one magnetic run in fifty ended in another state."}, "notes": ["A learned potential took the relaxation's first steps, and DFT finished it. No distortion of lower symmetry was looked for, except any that an order of spins or orbitals brings, so the crystal may be unstable against one.", "The hull is built from a list of measured and predicted phases of these elements, in the same method. Most of those were relaxed by a learned potential and then loosely by DFT, which in a few left the potential's cell as it was.", "In our tests the cohesive energies of 22 transition metals missed by 0.4 eV per atom on average, and a compound carries its elements' errors in proportion.", "The states at the Fermi level are averaged over about 0.1 eV.", "A label such as Al1 counts that element's sites, in the structure's order.", "Our list of phases has no other structure of this formula, so none was compared.", "r²SCAN puts the magnetic metals Cr, Fe and Co too low in energy beside many of their compounds, so one that has been made can seem unstable, most of all where that element is among its competing phases. In our tests, the formation energies of CoSb, Co₂P, Zr₂Co, HfCo₂, FeGe, FeSi and Cr₃Si lay about 0.1 to 0.2 eV per atom above measured ones, but those of Pt's alloys with Cr or Fe (CrPt₃, FePt, FePt₃ and Fe₃Pt) lay about as far below.", "r²SCAN can give a metal moments that are too large, or that the real one lacks, and can choose the wrong order."], "values": {"formation_energy_eV_per_atom": -0.392, "energy_above_hull_meV_per_atom": 76, "cohesive_energy_eV_per_atom": 4.5, "band_gap_eV": 0.0, "states_at_fermi_level_per_eV_per_atom": 0.66, "unenhanced_sommerfeld_coefficient_mJ_per_K2_per_mol_of_atoms": 1.57, "density_g_per_cm3": 4.95, "volume_Å3_per_atom": 16.59, "magnetic_order": "antiferromagnetic", "kind_of_order_is_decided_in_this_method": true, "net_moment_μB_per_formula_unit": 0.0, "dimensions_of_bonding": 3, "is_polar": true, "nearest_neighbours_Å": {"Cu–Al": 2.49, "Fe–Al": 2.54, "Sc–Fe": 2.7, "Zr–Fe": 2.71}, "neighbours": {"Sc": "1 Fe at 2.70 Å, 4 Cu (2 at 2.81 and 2 at 2.83 Å), 6 Al (2 at 3.03, 2 at 3.10 and 2 at 3.17 Å), 2 Sc at 3.32 Å and 2 Zr at 3.38 and 3.42 Å", "Zr": "1 Fe at 2.71 Å, 4 Cu at 2.85 Å, 6 Al (2 at 2.99 and 4 at 3.09 Å) and 4 Sc (2 at 3.38 and 2 at 3.42 Å)", "Fe": "6 Al (2 at 2.54 and 4 at 2.60 Å), 2 Sc at 2.70 Å and 1 Zr at 2.71 Å", "Cu": "3 Al (2 at 2.49 and 1 at 2.55 Å), 4 Sc (2 at 2.81 and 2 at 2.83 Å) and 2 Zr at 2.85 Å", "Al1": "2 Cu at 2.49 Å, 2 Fe at 2.54 Å, 2 Al at 2.70 Å, 2 Zr at 2.99 Å and 4 Sc at 3.17 Å", "Al2": "2 Cu at 2.49 and 2.55 Å, 2 Fe at 2.60 Å, 2 Al at 2.70 and 2.72 Å, 4 Sc (2 at 3.03 and 2 at 3.10 Å) and 2 Zr at 3.09 Å"}, "shortest_distances_of_other_pairs_Å": {"Cu–Cu": 3.71}, "lowest_mixture_of_other_formulas": [{"formula": "ScCuAl", "space_group": "P-62m", "share_of_atoms": 0.583, "formation_energy_eV_per_atom": -0.493, "structure_is_by_analogy": true}, {"formula": "Zr2CuAl3", "space_group": "R-3m", "share_of_atoms": 0.167, "formation_energy_eV_per_atom": -0.569, "structure_is_by_analogy": true}, {"formula": "ScZrFe4", "space_group": "F-43m", "share_of_atoms": 0.167, "formation_energy_eV_per_atom": -0.211, "structure_is_from": "the Materials Project"}, {"formula": "ZrAl2", "space_group": "P6_3/mmc", "share_of_atoms": 0.083, "formation_energy_eV_per_atom": -0.607, "structure_is_from": "the Materials Project"}], "energy_above_that_mixture_meV_per_atom": 76}, "structure": {"cell": {"a": 4.111, "b": 11.376, "c": 6.386}, "sites": [["Sc", "4d", 0, 0.2108, 0], ["Zr", "2a", 0, 0, 0.3813], ["Fe", "2a", 0, 0, 0.8059], ["Cu", "4e", 0.5, 0.1668, 0.2937], ["Al", "2b", 0.5, 0, 0.0403], ["Al", "4e", 0.5, 0.1194, 0.6745]], "relaxed_in": "r²SCAN", "before_relaxation": {"source": "a calculated one from the Open Quantum Materials Database", "space_group": "Amm2", "cell": {"a": 3.99, "b": 11.461, "c": 6.515}, "sites": [["Sc", "4d", 0, 0.2038, 0], ["Zr", "2a", 0, 0, 0.3947], ["Fe", "2a", 0, 0, 0.794], ["Cu", "4e", 0.5, 0.1668, 0.2971], ["Al", "2b", 0.5, 0, 0.0361], ["Al", "4e", 0.5, 0.1194, 0.6793]]}}, "notes_on_the_results": {"notes": ["The formation energy is relative to hcp Sc (ferromagnetic in r²SCAN, unlike the real metal; the moments lower that metal by about 40 meV per Sc atom), ω-Zr (lower in r²SCAN than its usual form), ferromagnetic bcc Fe, fcc Cu and fcc Al."]}, "run_times": {"relaxation_and_ground_state": ["The learned potential PET-OMat, first guess at the structure, which DFT may not use (9 atoms): 8 s on 4 vCPUs (Intel Xeon).", "r²SCAN single point, 9 runs (9 atoms): from 15 s (288 k-points, light settings) to 32 s (280 k-points, spin-polarised, light settings) on 4 vCPUs (AMD EPYC), summing to 3.8 min.", "r²SCAN single point, 15 runs (spin-polarised): from 12 s (9 atoms, 432 k-points, light settings) to 96 s (18 atoms, 336 k-points) on 16 vCPUs (AMD EPYC), summing to 8.5 min.", "r²SCAN relaxation, 3 runs (spin-polarised): from 23 s (9 atoms, 280 k-points, 5 steps) to 49 s (18 atoms, 120 k-points, 4 steps) on 16 vCPUs (AMD EPYC), summing to 98 s.", "r²SCAN single point with band energies (18 atoms, 336 k-points, bands at 218 k-points, spin-polarised): 2.7 min on 16 vCPUs (AMD EPYC).", "Together these used 3.7 vCPU-hours."]}}